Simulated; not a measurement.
{"formula": "LaIr2Si2", "space_group": "P4/nmm", "property": "Mössbauer parameters", "of": {"nucleus": "193Ir"}, "method": {"name": "r²SCAN", "program": "dft", "known_error": "These runs use's own PAW data, which differ from the ground state's."}, "notes": ["Spin–orbit coupling is left out, which can move the gradients at and beside Ir. In our tests it moved some heavy elements' by next to nothing, and Bi's in Bi₂Se₃ by over half.", "The remaining notes are on the crystal's structure and ground state.", "A real form can lie above another if it is made at high pressure or temperature. DFT can also misrank two forms, as r²SCAN puts rutile above anatase, and hcp Co above bcc."], "values": {"sites": {"Ir1": {"isomer_shift_mm_per_s": -0.01, "quadrupole_splitting_mm_per_s": 1.36, "Vzz_1e21_V_per_m2": 8.81, "asymmetry": 0, "Vzz_axis": "along c"}, "Ir2": {"isomer_shift_mm_per_s": 1.22, "quadrupole_splitting_mm_per_s": -0.7, "Vzz_1e21_V_per_m2": -4.51, "asymmetry": 0, "Vzz_axis": "along c (towards a neighbouring Si)"}}, "mean_isomer_shift_mm_per_s": 0.61}, "structure": {"origin_choice": 2, "cell": {"a": 4.202, "c": 9.97}, "sites": [["La", "2c", 0.25, 0.25, 0.2565], ["Ir", "2a", 0.75, 0.25, 0], ["Ir", "2c", 0.25, 0.25, 0.6263], ["Si", "2b", 0.75, 0.25, 0.5], ["Si", "2c", 0.25, 0.25, 0.873]], "relaxed_in": "r²SCAN", "starting_structure": "a calculated one from the Materials Project"}, "ground_state": {"method": "r²SCAN", "program": "dft", "energy_above_hull_meV_per_atom": 22, "magnetic_order": "none"}, "notes_on_the_results": {"notes": ["The parameters are for atoms at rest. Velocities are for the γ ray of 73 keV. The splitting has the sign of eQVzz, for the ground level's tabulated quadrupole moment Q of +751 mb (Stone, IAEA, INDC(NDS)-0833, 2021). A site's number counts its element's sites in the structure's order.", "By Löwdin's projections in the DFT code, Ir1's d orbitals hold 8.07 electrons, and dxy + dx²−y² − (dxz + dyz)/2 − dz² is −0.22, with z along the axis of Vzz; Ir2's d orbitals hold 8.10 electrons, and dxy + dx²−y² − (dxz + dyz)/2 − dz² is −0.04, with z along the axis of Vzz. These counts move charge from anions to cations, so they compare only between sites with like neighbours, and to about 0.03 electron. A positive imbalance makes Vzz more positive, but uneven p orbitals, which aren't counted, often outweigh it.", "The isomer shift is against Ir metal, from the density at the nucleus by a straight line that is fitted to the measured shifts of 7 sites. So few sites make the known error itself unsure, and five of them are complex ions, which we calculated in salts of our own choice.", "The remaining notes are on the crystal's structure and ground state.", "The crystal lies 22 meV per atom above another structure of this formula, a measured one (COD 1539359) in space group I4/mmm."]}, "run_times": {"this_property": ["r²SCAN single point with electric field gradients (10 atoms, 2,250 k-points): 2.0 min on 4 vCPUs (Intel Xeon).", "r²SCAN single point with electric field gradients on a coarser k-mesh as a check (10 atoms, 1,024 k-points): 48 s on 4 vCPUs (Intel Xeon).", "r²SCAN single point (10 atoms, 486 k-points): 15 s on 4 vCPUs (AMD EPYC).", "Together these used 12 vCPU-minutes."]}}